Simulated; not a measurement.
{"title": "First ligand exchange, on α-cristobalite SiO₂(101) with 2.4 OSiMe₃ and 2.4 OH per nm²: AlMe₃ monomer binds at O–H and loses Me as CH₄", "sort": "first ligand exchange", "process": "Steps of this sort occur in a precursor's half-cycle of atomic layer deposition. These molecules and this surface are one of many combinations that were calculated for comparison, and need not be a working process.", "equation": "O–H* + AlMe₃ → O–AlMe₂* + CH₄", "notation": "A star marks what is bound to the surface. Me is methyl. AlMe₃ arrives as a monomer. Such compounds can form dimers or chains, and the energies leave out what it takes to part those.", "surface": "α-cristobalite SiO₂(101) with 2.4 OSiMe₃ and 2.4 OH per nm²", "molecules": ["AlMe₃, trimethylaluminium (TMA)", "CH₄, methane"], "series": [{"series": "on several surfaces: AlMe₃ monomer binds at X–H and loses Me as CH₄", "what_changes": "the surface", "here": "α-cristobalite SiO₂(101) with 2.4 OSiMe₃ and 2.4 OH per nm²"}, {"series": "on α-cristobalite SiO₂(101) with 2.4 OSiMe₃ and 2.4 OH per nm²: MMe₃ binds at O–H and loses Me as CH₄", "what_changes": "the central atom M", "here": "Al (monomer)"}], "method": {"slab": "The slab was cut from the bulk crystal, with two sheets of tetrahedra. Its lowest layers are held at the bulk's places, and their cut bonds are capped with H. Its top was annealed with the learned potential PET-MAD-S 1.6, and r²SCAN+rVV10 then chose among several forms. SiMe₃ took the place of H in half of the silanols. The cell has r²SCAN+rVV10's own lattice constants. The groups are crowded, and this is one of several ways to place them. For this record DFT relaxed all but the 40 held atoms of the slab's 160 (Si₃₆C₁₂H₄₈O₆₄), in a periodic cell of 12.86 by 12.86 Å at 99° (1.63 nm²) that is 25 Å high. Any DFT that went into making the slab beforehand, as for its lattice constants, was done in our DFT code, another plane-wave PAW code.", "dft": "Plane-wave PAW DFT in VASP 6.6.1, with a cutoff of 500 eV, the Γ point alone, Gaussian smearing of 0.01 eV and a dipole correction. Each gas is one molecule in a box, at the same cutoff. The PAW datasets are VASP's Al, C_GW_new, H_GW, O_GW_new and Si, whose projectors are applied in real space on slabs. Structures were converged on r²SCAN+rVV10's own forces, to 0.03 eV/Å unless a doubt says otherwise, by our optimiser, in which a learned potential only chooses the next point. Each energy is then a single point from a fresh start, with its total moment held at a whole number. Where a closed shell on a slab had orbitals that polarise easily, or a narrow gap, a start with opposed moments was tried too, and a triplet if that won, if the gap was narrow or, in r²SCAN+rVV10, if one atom had filled and empty levels close together. A molecule with a small gap was tried at other total moments. Other methods began from r²SCAN+rVV10's moments, and on a slab kept an open shell's total. The lowest state is given, and that search can miss a lower one. The values in HSE06-D3(BJ), rev-vdW-DF2 and RPBE are such single points on r²SCAN+rVV10's structures, and not those methods' own minima or saddles. RPBE has no dispersion term, so can put a state that dispersion binds, as it does a large adsorbed molecule, far too high. Short launches in RPBE start each run, seed its spins, and print the charges of r²SCAN+rVV10's orbitals, which they then hold still. Their energies and forces, of which VASP can warn, aren't used.", "search": "Paths were searched with the potential PET-MAD (PET-MAD-S 1.6, learned from r²SCAN without spin), with D3(BJ) added. From 2 choices of reacting atoms it relaxed 206 poses with the bonds half made, tried to climb from 18 of them to saddles, and drove the bonds from 20 other starts, and found 36 paths, repeats included. A second learned potential made 124 further searches for saddles and relaxed 200 poses of the adsorbed gas. The path that is given began as the second potential's proposal. 4 of the lowest paths were then tried in DFT. The record gives one that runs downhill from the gas if there is one, and otherwise the lowest, preferring those without side reactions. Each saddle has a negative curvature in DFT, and was followed down on both sides. A lower path, or another reaction altogether, may exist. Any barrier between the gas and the path's start wasn't searched for in DFT.", "clusters": "A value “on a cluster” is the slab's in HSE06-D3(BJ), plus the named method's less HSE06-D3(BJ)'s on C3H13AlOSi, which is cut from each structure around the reacting atoms, with H on its 3 cut bonds. A gas is its own cluster. Those runs are PySCF's, all-electron and scalar-relativistic (X2C), with density fitting and no counterpoise correction. The functionals are in x2c-TZVPPall with added diffuse functions, and the VV10 and rVV10 terms are evaluated on densities that were converged without them. CCSD(T) is on restricted Hartree–Fock orbitals in x2c-TZVPPall, with a frozen core, and without the empty natural orbitals that MP2 and HSE06 hardly fill. MP2 adds those orbitals and the step to x2c-QZVPPall with diffuse functions, without extrapolating. Whatever the cluster leaves out, such as most of a molecule's binding by dispersion, stays the hybrid's. As a test of the cut, the change from r²SCAN+rVV10 to HSE06-D3(BJ) in the barrier differs by 0.02 eV between cluster and slab, or 4% of that value. In six other cases, ωB97M-V's values on a cluster lay a mean 0.07 eV (6%) from its values on the whole slab in our DFT code, mostly binding more, and 0.19 eV (25%) for one adsorption.", "zero_point_terms": "They are harmonic, from the vibrations of 16 atoms at and around the reacting bonds, with all the others held. Each is for r²SCAN+rVV10's own states, and needn't suit a method whose value is between others. DFT's are from central differences of 0.03 Å, which soften the turning of an X–H, so that a free H₂'s or HF's reads up to about 200i cm⁻¹. "}, "known_errors": ["This sort of step missed our check against measurements. Against 4 measured apparent activation energies, of silanes with silica's OH and of water with Al–CH₃, with zero-point terms added, r²SCAN+rVV10 was off by 0.27 eV on average (31% of their mean size), and too low in 2. On the same structures the error was 0.26 eV (30%) in HSE06-D3(BJ), 0.28 eV (33%) in rev-vdW-DF2, 0.48 eV (56%) in RPBE. Of 5 differences over 0.3 eV between those cases, r²SCAN+rVV10 had the right sign in 3, and was off by 0.45 eV (55%) on average. One reference was measured in supercritical CO₂, and one is our slope through two measured rates. No barrier of a metal precursor, or on a nitride, was checked. As a rough test of energies, one molecule's ligand exchanges in r²SCAN+rVV10 released this share of a whole cycle's measured heat, which includes the film's condensation: 72% for Al₂O₃. These checks, and any counts of repeated searches, are from calculations in our DFT code, another code. On our DFT code's structures for 81 cases, VASP's barriers and energies differed from that code's by a mean 0.016 eV in r²SCAN+rVV10 (1.4% of their mean size), by 0.009 eV or less in HSE06-D3(BJ) and RPBE (under 1%), and by 0.031 eV in rev-vdW-DF2 (3%). In the 38 quickest of 64 cases that were repeated whole, r²SCAN+rVV10's values differed by a median 0.013 eV (1%). But three of those searches ended with another path or site, and had values up to fourfold, or 1.5 eV, apart.", "In 97 random steps of this kind, searched with one potential, a second search with twice the tries found a path more than 0.1 eV lower, or one with no barrier, in 16, where barriers averaged 0.9 eV. Three slower ones hadn't ended, and neither search can find a mechanism that wasn't among its routes.", "In our DFT code, a finer k-mesh moved barriers and reaction energies by under 0.01 eV on average (under 1%), and by 0.17 eV at most.", "Energies are electronic ones, extrapolated to no smearing, with no zero-point, thermal or entropy terms and no spin–orbit coupling. They hold for this slab and coverage, and the slab's size wasn't varied for this case."], "doubts": ["Some of these results are doubtful; see the notes after them."], "reacting_bonds": {"site_and_mechanism": "at an OH bonded to one Si, with that group's own hydrogen", "bonds_to_form": ["H104–C162", "Al161–O100"], "bonds_to_break": ["O100–H104", "Al161–C162"]}, "outcome": "One saddle was found on the path.", "values": [{"quantity": "barrier", "definition": "The energy of the saddle less that of the path's start.", "eV": {"r²SCAN+rVV10": 0.49, "CCSD(T) on a cluster": 0.67, "HSE06-D3(BJ)": 0.52, "rev-vdW-DF2": 0.46, "RPBE": 0.43, "ωB97M-V on a cluster": 0.64}, "agreement": "The slab's 3 methods with dispersion span 0.06 eV, or 12% of r²SCAN+rVV10's value.", "zero_point_term_to_add_eV": {"r²SCAN+rVV10": -0.08}}, {"quantity": "saddle's energy from the gas", "definition": "The energy of the saddle less that of the reactants apart. It's negative where the saddle lies below the gas's level.", "eV": {"r²SCAN+rVV10": -0.5, "CCSD(T) on a cluster": -0.32, "HSE06-D3(BJ)": -0.43, "rev-vdW-DF2": -0.36, "RPBE": 1.4, "ωB97M-V on a cluster": -0.33}, "agreement": "The slab's 3 methods with dispersion agree on the sign, and span 0.14 eV, or 28% of r²SCAN+rVV10's value. RPBE, without dispersion, has the opposite sign to r²SCAN+rVV10.", "zero_point_term_to_add_eV": {"r²SCAN+rVV10": 0.01}}, {"quantity": "reverse barrier", "definition": "The energy of the saddle less that of the path's end.", "eV": {"r²SCAN+rVV10": 1.52, "CCSD(T) on a cluster": 1.72, "HSE06-D3(BJ)": 1.53, "rev-vdW-DF2": 1.49, "RPBE": 1.59, "ωB97M-V on a cluster": 1.68}, "agreement": "The slab's 3 methods with dispersion span 0.04 eV, or 3% of r²SCAN+rVV10's value.", "zero_point_term_to_add_eV": {"r²SCAN+rVV10": -0.1}}, {"quantity": "largest rise", "definition": "Each method's own largest rise from one state to a later one, between the reactants and the products, among the states that it calculated. In r²SCAN+rVV10 it's from the path's start to the saddle.", "eV": {"r²SCAN+rVV10": 0.49, "CCSD(T) on a cluster": 0.67, "HSE06-D3(BJ)": 0.52, "rev-vdW-DF2": 0.46, "RPBE": 1.4, "ωB97M-V on a cluster": 0.64}, "agreement": "The slab's 3 methods with dispersion span 0.06 eV, or 12% of r²SCAN+rVV10's value.", "zero_point_term_to_add_eV": {"r²SCAN+rVV10": -0.08}}, {"quantity": "adsorption energy", "definition": "The energy of the path's start less that of the reactants apart. It's negative where the gas binds, before it reacts. Only places near the reacting sites were searched.", "eV": {"r²SCAN+rVV10": -1.0, "CCSD(T) on a cluster": -0.99, "HSE06-D3(BJ)": -0.95, "rev-vdW-DF2": -0.82, "RPBE": 0.96, "ωB97M-V on a cluster": -0.97}, "agreement": "The slab's 3 methods with dispersion agree on the sign, and span 0.18 eV, or 18% of r²SCAN+rVV10's value. RPBE, without dispersion, has the opposite sign to r²SCAN+rVV10.", "zero_point_term_to_add_eV": {"r²SCAN+rVV10": 0.09}}, {"quantity": "reaction energy", "definition": "The energy of the products apart less that of the reactants apart. It's negative where the step releases energy. The surface after was relaxed from this path's end, and may not be in its lowest form.", "eV": {"r²SCAN+rVV10": -2.19, "CCSD(T) on a cluster": -2.26, "HSE06-D3(BJ)": -2.15, "rev-vdW-DF2": -2.07, "RPBE": -1.14, "ωB97M-V on a cluster": -2.21}, "agreement": "The slab's 3 methods with dispersion agree on the sign, and span 0.12 eV, or 5% of r²SCAN+rVV10's value. RPBE, without dispersion, has the same sign as r²SCAN+rVV10.", "zero_point_term_to_add_eV": {"r²SCAN+rVV10": 0.06}}, {"quantity": "reaction energy before anything leaves", "definition": "The energy of the path's end less that of the reactants apart.", "eV": {"r²SCAN+rVV10": -2.02, "CCSD(T) on a cluster": -2.04, "HSE06-D3(BJ)": -1.96, "rev-vdW-DF2": -1.86, "RPBE": -0.2, "ωB97M-V on a cluster": -2.02}, "agreement": "The slab's 3 methods with dispersion agree on the sign, and span 0.16 eV, or 8% of r²SCAN+rVV10's value. RPBE, without dispersion, has the same sign as r²SCAN+rVV10.", "zero_point_term_to_add_eV": {"r²SCAN+rVV10": 0.12}}, {"quantity": "desorption energy of what leaves", "definition": "The energy of the products apart less that of the path's end. It includes the surface's relaxation afterwards, and no barrier to it was searched for.", "eV": {"r²SCAN+rVV10": -0.16, "CCSD(T) on a cluster": -0.22, "HSE06-D3(BJ)": -0.2, "rev-vdW-DF2": -0.21, "RPBE": -0.95, "ωB97M-V on a cluster": -0.19}, "agreement": "The slab's 3 methods with dispersion agree on the sign, and span 0.05 eV, or 31% of r²SCAN+rVV10's value. RPBE, without dispersion, has the same sign as r²SCAN+rVV10.", "zero_point_term_to_add_eV": {"r²SCAN+rVV10": -0.05}}], "rate_constants": {"about": "log₁₀ of rates in s⁻¹ over one saddle at one site, by harmonic transition-state theory. Each takes its method's energies, and r²SCAN+rVV10's quantum vibrations of the atoms that the zero-point terms cover, with those under 50 cm⁻¹ raised to that. The spread is that of the methods with dispersion. It isn't the whole error, since tunnelling, other paths, anharmonic motion and the other atoms' entropy are left out. None is given where a barrier is too low for the theory, or from a molecule that the method binds by under 3kT. They haven't been checked against measurements, and aren't rates of growth or etching.", "tables": [{"of": "From the gas over the saddle. It's for a free site and an ideal gas at 1 Torr, and holds while adsorbed molecules mostly desorb again. None is given where they would mostly fill the site.", "rates": [{"celsius": 100, "log10_per_second": {"r²SCAN+rVV10": null, "CCSD(T) on a cluster": 2.9, "HSE06-D3(BJ)": 4.4, "rev-vdW-DF2": 3.5, "RPBE": -20.3, "ωB97M-V on a cluster": 3.1}}, {"celsius": 200, "log10_per_second": {"r²SCAN+rVV10": 3.9, "CCSD(T) on a cluster": 2.0, "HSE06-D3(BJ)": 3.1, "rev-vdW-DF2": 2.4, "RPBE": -16.3, "ωB97M-V on a cluster": 2.2}, "spread_in_decades": 1.9}, {"celsius": 300, "log10_per_second": {"r²SCAN+rVV10": 3.0, "CCSD(T) on a cluster": 1.4, "HSE06-D3(BJ)": 2.4, "rev-vdW-DF2": 1.8, "RPBE": -13.7, "ωB97M-V on a cluster": 1.6}, "spread_in_decades": 1.6}, {"celsius": 400, "log10_per_second": {"r²SCAN+rVV10": 2.4, "CCSD(T) on a cluster": 1.0, "HSE06-D3(BJ)": 1.8, "rev-vdW-DF2": 1.4, "RPBE": -11.8, "ωB97M-V on a cluster": 1.1}, "spread_in_decades": 1.4}]}, {"of": "From the path's start over the saddle. The molecule can desorb instead, so this doesn't rank gases by how readily they react.", "rates": [{"celsius": 100, "log10_per_second": {"r²SCAN+rVV10": 6.0, "CCSD(T) on a cluster": 3.7, "HSE06-D3(BJ)": 5.6, "rev-vdW-DF2": 6.5, "RPBE": null, "ωB97M-V on a cluster": 4.1}, "spread_in_decades": 2.8}, {"celsius": 200, "log10_per_second": {"r²SCAN+rVV10": 7.2, "CCSD(T) on a cluster": 5.3, "HSE06-D3(BJ)": 6.9, "rev-vdW-DF2": 7.6, "RPBE": null, "ωB97M-V on a cluster": 5.6}, "spread_in_decades": 2.3}, {"celsius": 300, "log10_per_second": {"r²SCAN+rVV10": 7.9, "CCSD(T) on a cluster": 6.4, "HSE06-D3(BJ)": 7.7, "rev-vdW-DF2": 8.2, "RPBE": null, "ωB97M-V on a cluster": 6.6}, "spread_in_decades": 1.8}, {"celsius": 400, "log10_per_second": {"r²SCAN+rVV10": 8.4, "CCSD(T) on a cluster": 7.1, "HSE06-D3(BJ)": 8.2, "rev-vdW-DF2": 8.7, "RPBE": null, "ωB97M-V on a cluster": 7.3}, "spread_in_decades": 1.6}]}]}, "notes": ["A separate search over sites and conformers found no product of this equation alone that lies more than 0.05 eV below this path's.", "HSE06-D3(BJ)'s exact exchange is on VASP's coarser grid (PRECFOCK = Fast). "], "states": {"about": "All of these are r²SCAN+rVV10's, unless a key names another method. An atom's number is its place in the cell, and a bonded neighbour is any atom within about 1.3 times the sum of the covalent radii, which at a saddle can be a mere contact. Energies count from the surface before the step, with any arriving gas far away. An imaginary wavenumber is from DFT's curvature along a direction that the optimiser's model gave, so its size is roughly a lower limit. Stiff vibrations are the harmonic ones above 1300 cm⁻¹, of the atoms around the reacting bonds alone. A slab's gap and edges are those of the whole thin slab at its k-points, surface states and underside included, so they aren't the material's own. Where a molecule has no bound empty level, its LUMO is a state of its box. The dipole is the whole cell's, and is positive where its positive end is on top. Bader's charges are from VASP's smooth valence density, in basins that critic2 found, and in tests lay up to 0.23 e from those of our DFT code (about 6% of Si's, and 10% of H's). ", "in_order": [{"state": "the surface before the step", "is": "a minimum", "lengths_Å": {"O100–H104": 0.96}, "stiff_vibrations_per_cm": [3804], "bonded_neighbours_Å": {"O100": "H104 0.96, Si76 1.62", "H104": "O100 0.96"}, "bader_charges_e": {"O100": -1.47, "H104": 0.67}, "gap_eV": {"r²SCAN+rVV10": 5.92, "HSE06-D3(BJ)": 6.73}, "band_edges_from_the_vacuum_eV": {"r²SCAN+rVV10": {"highest_filled": -6.86, "lowest_empty": -0.95}, "HSE06-D3(BJ)": {"highest_filled": -7.51, "lowest_empty": -0.79}}, "dipole_e_Å": 0.43}, {"state": "the arriving gas", "is": "a molecule of AlC₃H₉", "lengths_Å": {"Al161–C162": 1.95}, "bonded_neighbours_Å": {"Al161": "C166 1.95, C162 1.95, C170 1.95", "C162": "H165 1.09, H164 1.10, H163 1.10, Al161 1.95"}, "bader_charges_e": {"Al161": 2.25, "C162": -0.64}, "homo_lumo_gap_eV": {"r²SCAN+rVV10": 5.73, "HSE06-D3(BJ)": 6.39}}, {"state": "the path's start", "is": "a minimum", "energy_eV": -1.0, "lengths_Å": {"H104–C162": 2.75, "Al161–O100": 2.01, "O100–H104": 0.97, "Al161–C162": 1.98}, "bonded_neighbours_Å": {"O100": "H104 0.97, Si76 1.67, Al161 2.01", "H104": "O100 0.97", "Al161": "C166 1.97, C162 1.98, C170 1.99, O100 2.01", "C162": "H163 1.10, H164 1.10, H165 1.10, Al161 1.98"}, "bader_charges_e": {"O100": -1.54, "H104": 0.7, "Al161": 2.3, "C162": -0.66, "sum over the atoms from the gas": 0.03}, "gap_eV": {"r²SCAN+rVV10": 4.62, "HSE06-D3(BJ)": 5.5}, "dipole_e_Å": 0.06}, {"state": "the saddle", "is": "a saddle", "energy_eV": -0.5, "lengths_Å": {"H104–C162": 1.54, "Al161–O100": 1.91, "O100–H104": 1.14, "Al161–C162": 2.09}, "angles_deg": {"O100–H104–C162": 151, "Al161–C162–H104": 59, "H104–O100–Al161": 69, "C162–Al161–O100": 81}, "imaginary_wavenumber_per_cm": 1025, "bonded_neighbours_Å": {"O100": "H104 1.14, Si76 1.63, Al161 1.91", "H104": "O100 1.14, Al161 1.85", "Al161": "H104 1.85, O100 1.91, C166 1.95, C170 1.96, C162 2.09", "C162": "H165 1.09, H164 1.10, H163 1.10, Al161 2.09"}, "bader_charges_e": {"O100": -1.55, "H104": 0.54, "Al161": 2.32, "C162": -0.73}, "gap_eV": {"r²SCAN+rVV10": 5.12, "HSE06-D3(BJ)": 5.92}, "dipole_e_Å": 0.29}, {"state": "the path's end", "is": "a minimum", "energy_eV": -2.02, "lengths_Å": {"H104–C162": 1.09, "Al161–O100": 1.73, "O100–H104": 2.59, "Al161–C162": 2.94}, "bonded_neighbours_Å": {"O100": "Si76 1.60, Al161 1.73", "H104": "C162 1.09", "Al161": "O100 1.73, C166 1.93, C170 1.94", "C162": "H165 1.09, H163 1.09, H104 1.09, H164 1.10"}, "bader_charges_e": {"O100": -1.63, "H104": 0.04, "Al161": 2.31, "C162": -0.07}, "gap_eV": {"r²SCAN+rVV10": 5.52, "HSE06-D3(BJ)": 6.23}, "dipole_e_Å": 0.51}, {"state": "the surface after the step", "is": "a minimum", "lengths_Å": {"Al161–O100": 1.71}, "bonded_neighbours_Å": {"O100": "Si76 1.59, Al161 1.71", "Al161": "O100 1.71, C166 1.94, C170 1.95"}, "bader_charges_e": {"O100": -1.64, "Al161": 2.3}, "gap_eV": {"r²SCAN+rVV10": 5.4, "HSE06-D3(BJ)": 6.12}, "band_edges_from_the_vacuum_eV": {"r²SCAN+rVV10": {"highest_filled": -6.25, "lowest_empty": -0.85}, "HSE06-D3(BJ)": {"highest_filled": -6.85, "lowest_empty": -0.73}}, "dipole_e_Å": 0.58}, {"state": "the leaving gas", "is": "a molecule of CH₄", "lengths_Å": {"H104–C162": 1.09}, "bonded_neighbours_Å": {"H104": "C162 1.09", "C162": "H165 1.09, H104 1.09, H163 1.09, H164 1.09"}, "bader_charges_e": {"H104": -0.01, "C162": 0.06}, "homo_lumo_gap_eV": {"r²SCAN+rVV10": 9.69, "HSE06-D3(BJ)": 10.15}}]}, "structures": {"about": "Positions in Å of the reacting groups and the atoms that hold them, with the vacuum along +z. The slab is periodic in its plane, so two bonded atoms may be printed a cell apart. The minima and saddles are r²SCAN+rVV10's.", "the path's start": "Si76 12.60 0.80 12.24; O100 12.47 1.44 13.77; H104 12.17 2.36 13.83; Al161 12.21 0.47 15.51; C162 11.29 1.97 16.41; H163 11.78 2.94 16.25; H164 11.22 1.84 17.50; H165 10.26 2.08 16.04; C166 11.11 -1.07 14.98; H167 10.43 -0.91 14.14; H168 10.48 -1.41 15.81; H169 11.77 -1.91 14.72; C170 14.06 -0.09 15.94; H171 14.82 0.45 15.36; H172 14.35 0.03 16.99; H173 14.17 -1.16 15.73", "the saddle": "Si76 12.62 0.82 12.31; O100 12.65 1.36 13.85; H104 11.95 2.03 14.47; Al161 12.14 0.49 15.47; C162 11.13 2.30 15.73; H163 11.31 3.32 15.34; H164 11.34 2.42 16.81; H165 10.06 2.12 15.61; C166 10.99 -1.03 15.07; H167 10.22 -0.86 14.31; H168 10.49 -1.41 15.96; H169 11.65 -1.83 14.72; C170 13.69 0.04 16.60; H171 14.64 0.21 16.07; H172 13.77 0.59 17.55; H173 13.66 -1.02 16.85", "the path's end": "Si76 12.64 0.84 12.31; O100 12.59 1.35 13.83; H104 11.23 2.56 15.68; Al161 12.43 0.24 15.15; C162 10.97 2.26 16.70; H163 11.00 3.15 17.33; H164 11.68 1.54 17.12; H165 9.97 1.83 16.71; C166 10.77 -0.74 15.24; H167 9.91 -0.10 15.03; H168 10.61 -1.22 16.20; H169 10.74 -1.52 14.48; C170 14.00 -0.25 16.18; H171 14.90 0.32 15.93; H172 13.86 -0.18 17.26; H173 14.23 -1.31 15.97"}, "notes_on_the_results": {"doubts": ["The products apart lie below the path's end, so the surface or the molecule has rearranged, and the desorption energy is no plain binding energy."]}, "run_times": ["search for the step's paths with the learned potential PET-MAD and D3(BJ) (173 atoms): 8,872 s on 16 vCPUs (Intel Xeon).", "first guesses at the step's saddles with the learned potential PET-MAD and D3(BJ) (173 atoms): 626 s on 16 vCPUs (Intel Xeon).", "searches for saddles and their ends with a learned potential, and not DFT, 3 runs (173 atoms): 10 to 337 s each on one shared H100.", "relaxations with a learned potential, and not DFT, 2 runs (168 to 173 atoms): 42 to 68 s each on one shared H100.", "checks of the proposed structures with the learned potential PET-MAD and D3(BJ), 2 runs (173 atoms): 62 to 426 s each on 8 vCPUs (AMD EPYC, Intel Xeon).", "search for the lowest product with the learned potential PET-MAD and D3(BJ) (173 atoms): 719 s on 16 vCPUs (AMD EPYC).", "single points of a molecule or a capped cluster in HSE06-D3(BJ), ωB97M-V, r²SCAN+rVV10, in a triple-zeta basis, in PySCF, 7 runs (5 to 19 atoms): 10 to 209 s each on 8 vCPUs (AMD EPYC).", "CCSD(T) of a molecule or a capped cluster in a triple-zeta basis, with MP2 in a quadruple-zeta one, in PySCF, 7 runs (5 to 19 atoms): 10 to 283 s each on 8 vCPUs (AMD EPYC)."]}